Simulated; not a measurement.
{"material": "amorphous Ag₅Se₉₅", "nominal_atomic_percent": {"Ag": 5.0, "Se": 95.0}, "how_its_cells_were_made": "The learned potential PET-MAD-S 1.6 cooled 6 melts of about 99 atoms (starting temperature 700 K) at 5.1 to 5.6 K/ps, under 1 GPa and with its pressure corrected to DFT's, to 45% of their starting temperature, and then to 300 K in a few ps. VASP, in r²SCAN+rVV10 without spin, then relaxed each glass's atoms and volume at 0 K. The melts were cooled under a load, which was chosen to bring six trial glasses near their measured densities. So fast a quench leaves more disorder than a real glass has, and the composition may really crystallise or unmix.", "cell": "Number 6 of 6. One cell's values scatter about the glass's.", "atoms_in_the_cell": {"Ag": 6, "Se": 95}, "structure": {"method": "A learned potential's quench, last relaxed in r²SCAN+rVV10 by our DFT code.", "cubic_cell_side_angstrom": 14.345, "positions_angstrom": {"Ag": [[12.58, 9.41, 6.13], [8.29, 7.82, 11.82], [0.87, 0.15, 8.94], [0.28, 0.77, 5.25], [12.07, 5.85, 10.64], [10.98, 12.12, 2.71]], "Se": [[11.53, 3.13, 10.45], [5.73, 11.83, 6.12], [3.8, 10.22, 3.99], [1.36, 5.13, 10.1], [9.63, 12.93, 8.35], [3.2, 12.32, 10.98], [7.85, 0.01, 7.65], [13.8, 4.59, 4.69], [14.32, 13.13, 1.92], [6.67, 3.76, 3.88], [3.72, 8.43, 0.67], [9.6, 11.18, 6.85], [7.26, 1.59, 0.94], [3.86, 1.42, 2.24], [11.13, 5.1, 1.41], [13.74, 11.39, 7.53], [6.27, 5.91, 14.32], [0.96, 11.67, 11.66], [9.73, 11.06, 11.37], [11.0, 9.19, 11.93], [2.14, 10.5, 8.11], [11.7, 0.35, 4.31], [3.6, 14.14, 12.32], [6.18, 6.09, 11.96], [9.94, 5.95, 13.88], [13.7, 9.86, 2.34], [2.28, 13.35, 5.39], [9.94, 8.78, 3.07], [3.98, 1.69, 7.34], [5.64, 7.8, 5.69], [4.53, 9.38, 10.89], [5.53, 11.56, 1.03], [12.1, 0.61, 7.73], [12.34, 14.02, 11.51], [4.91, 4.08, 0.45], [8.92, 3.12, 3.71], [5.87, 13.22, 8.08], [8.08, 9.91, 3.92], [14.34, 8.7, 13.72], [12.28, 12.32, 13.17], [3.56, 10.65, 0.09], [1.06, 9.33, 11.67], [7.13, 11.25, 13.69], [13.2, 5.41, 13.0], [0.3, 6.44, 3.57], [7.98, 9.09, 14.21], [12.62, 8.72, 9.96], [6.04, 0.53, 13.49], [3.12, 5.08, 8.6], [0.23, 0.38, 11.48], [3.71, 1.28, 9.65], [9.82, 5.28, 3.33], [6.29, 4.13, 6.16], [10.75, 1.61, 6.13], [14.14, 2.9, 12.44], [8.89, 4.02, 13.05], [2.87, 8.38, 2.94], [9.61, 6.6, 9.91], [11.0, 5.8, 6.65], [8.29, 4.74, 9.4], [12.9, 7.68, 2.32], [11.99, 2.0, 2.66], [10.6, 2.51, 12.57], [13.1, 5.82, 8.04], [6.93, 1.43, 11.46], [7.14, 6.29, 6.66], [10.52, 7.91, 5.98], [2.99, 4.99, 1.54], [4.4, 9.55, 8.54], [8.57, 12.82, 2.21], [3.57, 4.81, 3.77], [5.83, 13.52, 4.52], [7.92, 10.15, 10.12], [2.42, 3.48, 7.02], [12.78, 11.1, 4.17], [4.11, 7.14, 11.44], [6.4, 8.3, 3.52], [14.05, 1.98, 7.51], [8.16, 13.83, 4.36], [9.79, 2.94, 8.92], [1.63, 11.36, 4.42], [12.34, 13.73, 0.74], [9.23, 0.38, 0.94], [12.6, 11.1, 9.47], [14.18, 2.74, 3.21], [0.88, 6.53, 13.52], [10.14, 9.52, 0.75], [2.06, 1.58, 0.69], [3.04, 2.47, 4.14], [13.98, 7.94, 7.77], [9.09, 9.2, 8.25], [5.26, 2.82, 10.63], [1.62, 13.66, 0.34], [2.63, 12.8, 8.0], [1.92, 3.66, 11.94]]}}, "density": {"method": "The volume that VASP's r²SCAN+rVV10 gave after the learned potential's quench.", "known_error": "It was about 4% under the measured density in 32 chalcogenide glasses and films.", "g_per_cm3": 4.58}, "thermal_conductivity": {"method": "Calculated by the harmonic theory of Allen and Feldman, in r²SCAN+rVV10 without spin, by our plane-wave PAW DFT code. That relaxed the cell's atoms again at its volume, to 0.003 eV/Å, and found its force constants by perturbation theory, at 420 eV and Γ. They were interpolated to 4×4×4 wavevectors. The long-ranged forces of the Born charges are left out in this cell, where the filled and empty levels at that k-point, which may be a defect's, lie within 0.5 eV, and the levels there are smeared by 0.05 eV. A mode's diffusivity sums its couplings to the others by the heat flux, and we gave that sum's delta function a Gaussian's standard deviation of 0.33 meV, which is four spacings of the lower half of the modes. The modes have Bose–Einstein statistics, and the structure is frozen at every temperature. Anharmonicity, the long free paths of sound waves, any electrons' heat and a film's interfaces are left out.", "known_error": "It usually reads low, and it failed its check on changes. For about 35 chalcogenide glasses and films at room temperature, it gave a median of about 0.75 of the measured value, and 0.6 to 1.15 for eight in ten. Most bulk selenides read about 0.7, as did Ge₂Sb₂Te₅, the best-measured film, while one laboratory's films and two Te-rich glasses mostly read high. It followed the changes among bulk Ge–Ga–Se glasses, but among like tellurides it did worse than assuming none. Other temperatures are unchecked, and many such glasses soften or crystallise below 600 K.", "at_300_k_w_per_m_k": 0.156, "along_x_y_and_z_at_300_k_w_per_m_k": [0.154, 0.145, 0.167], "by_temperature_w_per_m_k": {"100 K": 0.145, "150 K": 0.151, "200 K": 0.154, "250 K": 0.155, "300 K": 0.156, "400 K": 0.156, "500 K": 0.156, "600 K": 0.157}}, "run_times": ["r²SCAN+rVV10 relaxation, perturbation theory and Allen–Feldman sums in our DFT code (101 atoms): 3,506 s on 16 vCPUs (AMD EPYC)."]}